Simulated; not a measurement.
{"formula": "K2AgYbCl6", "space_group": "R-3m", "property": "Bader charges", "method": {"name": "r²SCAN+rVV10, with Bader's analysis of the density", "program": "our DFT code", "known_error": "In our tests on over 100 crystals, our DFT code's and VASP's mean charges of an element differed by 0.01 e in the median, and by about 0.3 e at most, in perchlorates, where our DFT code's match a calculation with all the electrons."}, "notes": ["A Bader charge is not an oxidation state: in a salt it's usually smaller, and in an alloy it also counts how the atoms share the space.", "Our own script averages the atoms' charges, and gives any maximum of the density on a bond between two like atoms of a non-metal or metalloid to those atoms.", "The values leave out spin–orbit coupling.", "The remaining notes are on the crystal's structure and ground state.", "r²SCAN binds trivalent Yb too weakly, by about 0.6 eV for each Yb atom beyond its usual error, and divalent YbCl₂ by 0.4, in our tests against measurement. It also puts Yb's filled 4f levels too high, which narrows the gap of a compound of divalent Yb or closes it.", "Beside the open 4f shell of trivalent Ce, Eu or Yb, the gap in r²SCAN+rVV10 usually opens at the 4f levels, and was 4 to 8 times too narrow in our tests on five oxides.", "r²SCAN+rVV10 can choose the wrong magnetic order, or give one to a crystal that really has none."], "values": {"mean_charges_e": {"K": 0.91, "Ag": 0.7, "Yb": 1.98, "Cl": -0.75}, "mean_basin_volumes_Å3": {"K": 25.1, "Ag": 17.4, "Yb": 13.5, "Cl": 33.5}}, "structure": {"cell": {"a": 7.379, "c": 18.011}, "sites": [["K", "6c", 0, 0, 0.2407], ["Ag", "3a", 0, 0, 0], ["Yb", "3b", 0, 0, 0.5], ["Cl", "18h", 0.1666, 0.8334, 0.5805]], "relaxed_in": "r²SCAN+rVV10", "starting_structure": "a guess, made by putting other elements into another crystal's structure, and relaxing or resizing it with learned potentials"}, "ground_state": {"method": "r²SCAN+rVV10", "program": "our DFT code", "energy_above_hull_meV_per_atom": 53, "magnetic_order": "antiferromagnetic"}, "notes_on_the_results": {"notes": ["The remaining notes are on the crystal's structure and ground state.", "The crystal's relaxation began in space group Fm-3m with 10 atoms in the primitive cell, and didn't keep that symmetry."]}, "run_times": {"this_property": ["Our DFT code, r²SCAN+rVV10 single point with Bader charges (20 atoms, 64 k-points, spin-polarised): 43 s on 16 vCPUs (Intel Xeon)."]}}